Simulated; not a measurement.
{"material": "amorphous SiO₂/largely crystalline HfO₂ with an oxide layer of Mo, at 3.6×10¹⁴ cations/cm²", "family": "thinner and thicker dipole layers between amorphous silica and largely crystalline hafnia", "design": {"dopant": "Mo", "codopant": null, "share": 50, "cations": 4}, "added_cations_1e14_per_cm2": {"Mo": 3.63}, "method": "Learned potentials made this structure. NEP89 quenched the two films, and PET-MAD relaxed them, and then, with every mass set to 25 u, melted the middle of the stack at 5000 K, held it at 3200 K for 4.5 ps, cooled it to 1400 K in 9 ps and then to 100 K, and relaxed it. r²SCAN at 500 eV (PAW, Γ point, dipole correction) then relaxed it for up to 12 steps, towards 0.12 eV/Å. Atoms tagged 0 stayed where the potentials put them, and those tagged 2 moved as one body. The undoped stacks' and crystalline oxides' values were calculated beforehand in the DFT code, with the same PAW files. A threshold shift is the vacuum step of a blank, which is the same stack with a layer of HfO₂, less this stack's. The blank's layer has as many cations as this one. What HSE06 adds to the blank is taken from a blank with eight. No cell was tested for whether bonds still join the silica to the hafnia.", "check_against_measurements": "At this dose the method failed its check. With La, Al and Y, mean shifts from the blank were 0.165 V off, where predicting no shift gives 0.166, though the three came out in the measured order. From the stack with no layer, which wasn't the check's zero, they were 0.05 V off. The measured values were interpolated or scaled from other doses, and the other elements and quantities are unchecked at this one. No measured shift was compared for Mo.", "limits": "There is no silicon channel, gate metal or fixed charge, and the layer was put at the interface by hand. The potentials have no explicit long-range electrostatics. PET-MAD's energies favour large dipoles more than r²SCAN's do, so it probably exaggerates differences between layers. The slab's free faces can set its gap. The melt's height is fixed by an assumed volume for each oxide, which the added thickness mostly repeats.", "note": "This is one small glass. Its step scatters from glass to glass by 0.6 to 1.2 V, depending on the layer, so only the mean of many is a prediction. A state's shares are as the DFT code divides it among the atoms, and another division would give other shares.", "zero_of_the_shifts": "The blank only adds HfO₂ to HfO₂, which should shift nothing, yet its vacuum step lies 0.21 ± 0.05 V from that of the stack with no layer, for an unknown cause. So the zero of these shifts is unsure by about that much, and those from the blank were mostly more negative than the measured ones. This layer's mean shift is negative from the blank and positive from the stack with no layer, so the calculation doesn't show which way it moves a threshold.", "r2SCAN": {"vacuum_step_hafnia_less_silica_eV": -1.265, "slab_gap_eV": 1.54, "highest_filled_state_shares": {"Si": 0.0, "O": 0.95, "Hf": 0.05, "Mo": 0.0}, "lowest_empty_state_shares": {"Si": 0.02, "O": 0.35, "Hf": 0.02, "Mo": 0.61}, "threshold_shift_V": -0.598, "largest_force_left_eV_per_angstrom": 0.116, "dopants": {"Mo": {"effective_coordination_number": 4.04, "oxygen_bond_angstrom": 1.803, "share_of_its_oxygens_on_Si": 0.22, "share_of_its_oxygens_on_Hf": 0.56}}, "Si_O_Si_bridges": 45, "oxygens_on_one_Si": 6, "O_O_bonds": 0}, "structure_from_the_learned_potentials": {"cell_angstrom": [10.5, 10.5, 28.0], "elements": "Si O Si O O O O O O Si O O O O Si Si O Si O Si O O O O Si O Si Si O O Si O O Si Si Si O O O Si O Si O O O Si Si Si Si O O O O O O O O O O O Si Si O O Si O O Si O O O O Hf O O O O O O O O O O O Hf Hf Hf O Hf O O O O O Hf Hf O O Hf O Hf O O O Hf O O O O Hf Hf O O Hf O O O O Hf Hf O O Hf Hf O O Hf O O Hf O O O Hf Hf O O O Hf O Hf O Hf O Mo Mo O Mo O O O O O O O O O O O Mo", "tags": "1110101011001010111000011000011000001001101011011110011011100010000111001111212221121112122211122121222212112221222121112112111221111221122122221111111111111111", "positions_angstrom": [[4.709, 9.756, 11.313], [10.472, 0.856, 10.097], [2.113, 8.594, 12.481], [9.895, 1.526, 5.987], [3.344, 2.434, 12.637], [2.95, 8.216, 5.265], [3.678, 8.99, 12.308], [3.954, 6.67, 8.69], [6.634, 4.101, 12.597], [10.437, 0.282, 11.622], [7.539, 0.433, 5.218], [5.524, 9.154, 5.19], [1.654, 7.271, 11.638], [8.316, 4.594, 7.63], [7.613, 9.722, 11.237], [4.426, 3.384, 8.513], [7.729, 0.071, 15.463], [7.204, 4.644, 8.828], [9.303, 3.419, 12.308], [0.412, 2.685, 6.53], [1.203, 8.597, 7.176], [1.874, 0.763, 8.154], [1.94, 2.366, 6.113], [6.991, 6.135, 9.507], [7.3, 6.687, 11.011], [10.326, 4.081, 5.965], [7.068, 9.426, 5.66], [8.041, 10.284, 8.26], [0.317, 2.795, 8.159], [5.023, 8.805, 10.014], [10.172, 2.638, 13.457], [9.375, 7.399, 7.21], [2.1, 6.208, 6.759], [9.219, 7.242, 5.593], [4.06, 9.236, 5.919], [2.875, 1.327, 6.964], [1.098, 9.694, 11.87], [3.12, 4.274, 8.184], [8.546, 5.795, 5.268], [8.039, 4.15, 11.658], [6.188, 9.996, 11.971], [1.636, 7.568, 5.986], [7.86, 8.157, 11.034], [5.764, 4.244, 8.159], [7.671, 3.712, 10.123], [3.462, 2.144, 11.051], [8.265, 1.59, 6.095], [3.979, 8.269, 8.905], [1.39, 7.482, 10.063], [4.476, 3.052, 10.119], [7.548, 10.353, 9.76], [0.289, 7.352, 5.06], [3.415, 0.221, 5.92], [7.303, 3.527, 16.028], [2.511, 8.561, 9.546], [9.588, 9.929, 7.924], [7.097, 8.112, 14.566], [4.012, 0.622, 10.847], [8.918, 10.316, 11.97], [7.849, 1.303, 7.674], [10.303, 8.498, 7.974], [2.657, 5.803, 8.234], [1.515, 6.038, 9.344], [7.112, 9.356, 7.292], [8.732, 4.411, 6.086], [4.313, 8.902, 7.47], [8.168, 8.371, 5.058], [1.022, 1.711, 9.188], [0.322, 1.382, 12.709], [10.48, 8.095, 9.542], [4.19, 2.051, 7.61], [7.878, 3.098, 5.594], [7.794, 10.262, 17.485], [7.706, 6.256, 19.208], [2.395, 9.51, 17.528], [6.04, 6.57, 12.091], [0.799, 4.387, 22.94], [0.146, 9.436, 15.824], [4.301, 4.387, 22.941], [0.8, 9.636, 22.941], [9.552, 1.978, 20.931], [0.317, 3.496, 17.91], [0.627, 7.455, 17.186], [7.801, 9.635, 22.94], [6.038, 2.179, 18.84], [2.86, 2.744, 14.596], [9.754, 7.108, 18.806], [4.302, 9.636, 22.941], [5.808, 7.321, 18.896], [6.052, 9.953, 21.121], [6.049, 1.98, 20.932], [9.552, 9.952, 21.12], [9.047, 8.888, 18.222], [6.19, 1.176, 17.031], [1.039, 5.193, 17.109], [2.55, 8.485, 22.512], [4.298, 7.195, 22.878], [6.62, 8.554, 17.317], [9.552, 3.236, 22.514], [5.369, 3.865, 17.934], [4.301, 5.82, 21.411], [7.803, 4.386, 22.942], [7.803, 7.194, 22.881], [4.302, 1.946, 22.888], [9.769, 2.203, 18.813], [2.551, 4.705, 21.122], [4.38, 8.671, 18.663], [2.583, 3.913, 16.346], [9.552, 4.7, 21.118], [6.051, 3.235, 22.514], [9.552, 8.485, 22.512], [3.863, 5.126, 12.279], [0.801, 7.194, 22.885], [4.302, 0.574, 21.415], [2.545, 7.231, 20.927], [4.302, 6.147, 19.317], [0.802, 1.945, 22.887], [6.151, 1.812, 14.046], [4.038, 0.038, 17.216], [2.548, 7.619, 18.766], [2.553, 1.983, 20.933], [9.476, 0.892, 17.324], [7.589, 4.805, 17.564], [2.551, 3.237, 22.516], [0.814, 8.528, 19.386], [7.913, 3.3, 18.799], [0.428, 9.819, 17.842], [6.052, 4.703, 21.123], [6.052, 7.229, 20.929], [4.288, 4.912, 16.601], [0.949, 5.933, 19.195], [0.656, 0.784, 19.264], [7.606, 0.739, 19.261], [7.802, 0.57, 21.414], [0.801, 5.822, 21.411], [9.346, 5.643, 17.315], [6.012, 6.227, 16.974], [7.801, 1.944, 22.883], [0.803, 0.573, 21.414], [0.931, 3.234, 14.247], [7.803, 5.82, 21.412], [9.554, 7.228, 20.929], [6.051, 8.486, 22.511], [2.552, 9.957, 21.124], [0.468, 7.767, 15.108], [5.242, 5.24, 13.188], [8.983, 2.201, 14.481], [7.34, 1.822, 15.217], [4.558, 4.068, 14.677], [8.435, 5.716, 11.63], [9.623, 7.644, 14.116], [1.937, 8.275, 14.05], [2.025, 2.345, 10.292], [4.922, 6.51, 14.677], [4.446, 0.949, 19.007], [3.326, 1.276, 15.832], [0.806, 5.936, 15.258], [2.938, 6.285, 17.198], [4.754, 9.249, 15.652], [5.861, 7.868, 15.649]]}, "structure_after_r2SCAN": {"cell_angstrom": [10.5, 10.5, 28.0], "elements": "Si O Si O O O O O O Si O O O O Si Si O Si O Si O O O O Si O Si Si O O Si O O Si Si Si O O O Si O Si O O O Si Si Si Si O O O O O O O O O O O Si Si O O Si O O Si O O O O Hf O O O O O O O O O O O Hf Hf Hf O Hf O O O O O Hf Hf O O Hf O Hf O O O Hf O O O O Hf Hf O O Hf O O O O Hf Hf O O Hf Hf O O Hf O O Hf O O O Hf Hf O O O Hf O Hf O Hf O Mo Mo O Mo O O O O O O O O O O O Mo", "tags": "1110101011001010111000011000011000001001101011011110011011100010000111001111212221121112122211122121222212112221222121112112111221111221122122221111111111111111", "positions_angstrom": [[4.749, 9.772, 11.271], [10.454, 0.888, 10.078], [2.154, 8.665, 12.417], [9.895, 1.526, 5.987], [3.332, 2.462, 12.566], [2.95, 8.216, 5.265], [3.728, 9.002, 12.267], [3.954, 6.67, 8.69], [6.679, 4.156, 12.507], [10.454, 0.313, 11.598], [7.539, 0.433, 5.218], [5.524, 9.154, 5.19], [1.67, 7.314, 11.639], [8.316, 4.594, 7.63], [7.642, 9.751, 11.22], [4.426, 3.384, 8.513], [7.653, 0.218, 15.196], [7.192, 4.67, 8.797], [9.378, 3.455, 12.108], [0.412, 2.685, 6.53], [1.203, 8.597, 7.176], [1.874, 0.763, 8.154], [1.94, 2.366, 6.113], [6.981, 6.165, 9.461], [7.312, 6.739, 10.951], [10.326, 4.081, 5.965], [7.068, 9.426, 5.66], [8.041, 10.284, 8.26], [0.317, 2.795, 8.159], [5.052, 8.807, 9.984], [10.17, 2.714, 13.326], [9.375, 7.399, 7.21], [2.1, 6.208, 6.759], [9.219, 7.242, 5.593], [4.06, 9.236, 5.919], [2.875, 1.327, 6.964], [1.158, 9.762, 11.779], [3.12, 4.274, 8.184], [8.546, 5.795, 5.268], [8.08, 4.193, 11.557], [6.214, 10.018, 11.945], [1.636, 7.568, 5.986], [7.893, 8.198, 10.953], [5.764, 4.244, 8.159], [7.666, 3.728, 10.059], [3.472, 2.138, 11.001], [8.265, 1.59, 6.095], [3.988, 8.266, 8.9], [1.397, 7.491, 10.059], [4.501, 3.048, 10.106], [7.553, 10.403, 9.756], [0.289, 7.352, 5.06], [3.415, 0.221, 5.92], [7.23, 3.679, 15.766], [2.524, 8.563, 9.539], [9.588, 9.929, 7.924], [6.986, 8.285, 14.22], [4.028, 0.623, 10.801], [8.948, 10.331, 11.96], [7.849, 1.303, 7.674], [10.303, 8.498, 7.974], [2.657, 5.803, 8.234], [1.521, 6.044, 9.349], [7.112, 9.356, 7.292], [8.732, 4.411, 6.086], [4.313, 8.902, 7.47], [8.168, 8.371, 5.058], [1.02, 1.716, 9.174], [0.343, 1.406, 12.696], [10.487, 8.098, 9.539], [4.19, 2.051, 7.61], [7.878, 3.098, 5.594], [7.787, 10.449, 17.208], [7.686, 6.458, 18.927], [2.354, 9.666, 17.262], [6.062, 6.642, 12.035], [0.785, 4.628, 22.647], [0.007, 9.606, 15.581], [4.287, 4.628, 22.647], [0.786, 9.877, 22.647], [9.538, 2.219, 20.638], [0.261, 3.691, 17.626], [0.561, 7.641, 16.913], [7.786, 9.876, 22.646], [6.01, 2.393, 18.556], [2.796, 2.864, 14.472], [9.712, 7.302, 18.525], [4.288, 9.877, 22.647], [5.807, 7.527, 18.609], [6.037, 10.194, 20.827], [6.035, 2.221, 20.638], [9.538, 10.194, 20.826], [9.015, 9.092, 17.975], [6.138, 1.337, 16.768], [1.002, 5.383, 16.838], [2.536, 8.726, 22.218], [4.283, 7.437, 22.585], [6.623, 8.729, 16.995], [9.538, 3.477, 22.22], [5.333, 4.067, 17.665], [4.287, 6.062, 21.117], [7.789, 4.628, 22.648], [7.789, 7.435, 22.588], [4.288, 2.187, 22.594], [9.716, 2.398, 18.521], [2.536, 4.946, 20.829], [4.383, 8.885, 18.36], [2.568, 4.124, 16.126], [9.538, 4.941, 20.825], [6.037, 3.477, 22.22], [9.538, 8.726, 22.218], [3.943, 5.088, 12.007], [0.787, 7.435, 22.591], [4.288, 0.815, 21.122], [2.531, 7.472, 20.633], [4.298, 6.366, 19.011], [0.788, 2.186, 22.593], [6.089, 1.921, 13.766], [4.029, 0.169, 17.02], [2.519, 7.829, 18.485], [2.539, 2.224, 20.639], [9.434, 1.103, 17.021], [7.562, 4.994, 17.271], [2.537, 3.479, 22.222], [0.78, 8.725, 19.101], [7.874, 3.512, 18.521], [0.403, 10.026, 17.582], [6.038, 4.944, 20.829], [6.038, 7.47, 20.635], [4.26, 5.155, 16.353], [0.928, 6.146, 18.909], [0.629, 1.005, 18.969], [7.595, 0.96, 18.966], [7.788, 0.812, 21.12], [0.786, 6.064, 21.117], [9.31, 5.83, 17.029], [6.018, 6.419, 16.72], [7.787, 2.185, 22.589], [0.788, 0.814, 21.12], [0.885, 3.378, 14.119], [7.789, 6.061, 21.118], [9.54, 7.47, 20.635], [6.037, 8.727, 22.217], [2.538, 10.198, 20.83], [0.373, 7.946, 14.873], [5.246, 5.252, 13.018], [8.917, 2.342, 14.281], [7.253, 1.966, 14.964], [4.533, 4.161, 14.474], [8.448, 5.761, 11.556], [9.581, 7.845, 13.808], [1.95, 8.444, 13.996], [2.037, 2.35, 10.258], [4.887, 6.575, 14.516], [4.43, 1.142, 18.771], [3.24, 1.402, 15.68], [0.696, 6.112, 14.997], [2.89, 6.51, 16.916], [4.685, 9.394, 15.386], [5.81, 8.038, 15.367]]}, "run_times": ["melt and quench of 2 cells with the learned potential PET-MAD, 64 runs (160 atoms): 2,015 to 5,347 s each on 4 vCPUs (AMD EPYC, Intel Xeon).", "r²SCAN relaxation, 128 runs (160 atoms): 120 to 696 s each on 16 vCPUs (AMD EPYC, Intel Xeon).", "HSE06 single point, 4 runs (160 atoms): 704 to 788 s each on 16 vCPUs (AMD EPYC, Intel Xeon)."]}